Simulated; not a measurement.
{"material": "amorphous Al₄₄Ti₃₃Si₁₇La₆ oxide", "nominal_atomic_percent": {"Al": 16.0, "La": 2.18, "O": 63.64, "Si": 6.18, "Ti": 12.0}, "how_its_cells_were_made": "The learned potential PET-MAD-S 1.6 cooled 6 melts of about 100 atoms (starting temperature 3000 to 3700 K) at 67 to 81 K/ps, with its pressure corrected to DFT's, to 45% of their starting temperature, and then to 300 K in a few ps. VASP, in r²SCAN+rVV10 without spin, then relaxed each glass's atoms and volume at 0 K. Springs kept the hot anions from pairing. So fast a quench leaves more disorder than a real glass has, and the composition may really crystallise or unmix.", "cell": "Number 4 of 6. One cell's values scatter about the glass's.", "atoms_in_the_cell": {"Al": 16, "La": 2, "O": 65, "Si": 7, "Ti": 12}, "structure": {"method": "A learned potential's quench, last relaxed in r²SCAN+rVV10 by our DFT code.", "cubic_cell_side_angstrom": 10.549, "positions_angstrom": {"Al": [[7.41, 5.28, 4.87], [8.88, 9.9, 0.31], [10.4, 8.67, 8.78], [2.07, 6.39, 9.32], [2.55, 9.52, 7.09], [10.07, 4.45, 9.91], [3.86, 3.51, 9.76], [2.13, 7.74, 2.74], [5.58, 7.35, 1.04], [5.75, 4.31, 2.12], [3.67, 9.94, 0.52], [0.75, 8.17, 5.74], [9.99, 9.09, 3.37], [2.84, 6.58, 6.14], [1.11, 1.36, 9.93], [1.06, 9.3, 0.48]], "La": [[6.47, 1.47, 0.93], [3.75, 10.28, 4.0]], "O": [[7.02, 6.66, 0.33], [0.74, 4.31, 4.26], [3.99, 9.66, 7.99], [3.64, 1.83, 8.18], [6.36, 4.82, 6.51], [6.05, 7.96, 2.65], [2.45, 2.6, 10.39], [10.11, 9.12, 1.58], [5.62, 9.0, 4.93], [2.59, 8.37, 5.76], [3.68, 7.81, 3.54], [7.42, 3.95, 1.52], [8.75, 5.24, 9.0], [5.9, 1.02, 7.73], [5.67, 2.74, 2.99], [1.2, 7.89, 9.83], [6.33, 6.94, 8.35], [0.71, 5.34, 8.95], [10.19, 2.69, 9.55], [1.18, 1.6, 8.02], [8.75, 5.15, 3.52], [2.28, 9.23, 1.82], [7.69, 0.75, 5.29], [7.35, 9.58, 1.25], [5.02, 4.02, 8.44], [4.89, 3.3, 0.65], [2.95, 4.07, 2.3], [3.14, 5.45, 4.74], [7.75, 0.16, 9.51], [10.12, 0.39, 3.47], [8.06, 9.04, 3.87], [9.45, 0.45, 7.32], [4.74, 5.81, 1.59], [0.91, 1.55, 1.41], [10.35, 3.87, 6.97], [1.0, 6.48, 6.32], [10.45, 10.27, 9.88], [5.96, 5.33, 3.72], [3.2, 6.33, 7.92], [8.9, 1.04, 1.18], [4.44, 8.4, 0.37], [6.18, 0.25, 3.15], [2.05, 6.43, 1.64], [0.92, 9.08, 7.42], [3.92, 0.71, 1.79], [8.94, 5.39, 5.91], [0.77, 7.96, 3.83], [5.34, 2.35, 5.69], [7.9, 2.47, 7.69], [2.58, 2.0, 3.59], [9.92, 4.72, 1.05], [4.69, 6.78, 6.06], [9.98, 9.24, 5.28], [7.69, 3.37, 4.91], [3.09, 5.16, 10.26], [7.5, 9.2, 6.83], [8.91, 8.35, 9.85], [2.63, 0.5, 6.12], [2.5, 3.18, 6.16], [4.89, 0.42, 10.07], [10.2, 2.08, 5.55], [2.24, 10.48, 10.2], [9.5, 7.44, 7.73], [9.51, 2.87, 2.88], [7.1, 7.04, 5.13]], "Si": [[6.88, 9.36, 2.74], [3.17, 5.37, 1.34], [4.58, 0.5, 8.51], [7.13, 8.63, 5.37], [8.87, 4.27, 2.17], [10.04, 1.46, 2.22], [2.45, 1.84, 7.03]], "Ti": [[10.08, 5.81, 7.35], [5.17, 5.88, 7.6], [9.87, 2.32, 7.73], [7.63, 0.28, 7.79], [2.43, 3.82, 4.4], [2.81, 2.18, 1.75], [6.55, 2.03, 4.41], [7.91, 6.87, 9.37], [9.71, 3.86, 5.02], [9.44, 0.46, 5.4], [6.21, 3.11, 7.16], [5.15, 6.98, 4.24]]}}, "density": {"method": "The volume that VASP's r²SCAN+rVV10 gave after the learned potential's quench.", "known_error": "It was 4% from the measured density (root mean square) in 45 oxide glasses and dense films.", "g_per_cm3": 3.57}, "thermal_conductivity": {"method": "Calculated by the harmonic theory of Allen and Feldman, in r²SCAN+rVV10 without spin, by our plane-wave PAW DFT code. That relaxed the cell's atoms again at its volume, to 0.003 eV/Å, and found its force constants by perturbation theory, at 500 eV and Γ. They were interpolated to 4×4×4 wavevectors, with the long-ranged forces of the Born charges. A mode's diffusivity sums its couplings to the others by the heat flux, and we gave that sum's delta function a Gaussian's standard deviation of 1.4 meV, which is four spacings of the lower half of the modes. The modes have Bose–Einstein statistics, and the structure is frozen at every temperature. Anharmonicity, the long free paths of sound waves, any electrons' heat and a film's interfaces are left out.", "known_error": "It usually reads low, and it failed its check on films. For about 55 bulk oxide glasses at room temperature, it gave a median 0.8 of the measured value, and 0.65 to 1.1 for eight in ten. About a quarter of those were measured as diffusivities, which we multiplied by our own heat capacities. For 19 oxide and nitride films the median was 0.8 too, but that range was 0.5 to 1.6, and it predicted the changes between one laboratory's films no better than assuming none. In–Zn and In–Ga–Zn oxides read 0.45 to 0.75, and no oxide of Hf or Zr could be checked. Other temperatures are nearly unchecked, and the cold values can be much lower still, as Si₃N₄'s was at 100 K.", "at_300_k_w_per_m_k": 1.13, "along_x_y_and_z_at_300_k_w_per_m_k": [1.13, 1.08, 1.17], "by_temperature_w_per_m_k": {"100 K": 0.471, "150 K": 0.713, "200 K": 0.895, "250 K": 1.03, "300 K": 1.13, "400 K": 1.25, "500 K": 1.33, "600 K": 1.37}}, "dielectric_response": {"method": "Perturbation theory in r²SCAN+rVV10 by our DFT code, on a shifted 2×2×2 mesh, with the ions' part from the harmonic modes at Γ. One soft mode can dominate that part in a cell.", "known_error": "These weren't themselves checked against measurements. In 356 oxide cells both constants were a median 2% above those of a method in VASP, whose static constant erred by about 25% against measured oxides. That one was 1.6 to 1.8 times too high for five of nine films with much La or Zr, and only 0.4 to 0.6 of the four highest measured constants, those of Nb₂O₅, SrTa₂O₆, LaLuO₃ and a bismuth borate.", "electronic_dielectric_constant": 3.61, "static_dielectric_constant": 13.8, "mean_born_charges_e": {"Al": 3.06, "La": 4.22, "O": -2.06, "Si": 3.42, "Ti": 4.4}}, "run_times": ["r²SCAN+rVV10 relaxation, perturbation theory with a field and Allen–Feldman sums in our DFT code (102 atoms): 590 s on 16 vCPUs (AMD EPYC)."]}